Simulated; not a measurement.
{"formula": "HoIr2Si2", "space_group": "I4/mmm", "property": "surface energy and work function", "of": {"face": "(1 0 3)", "termination": "Ir, with Si at 0.29 Å beneath it as cut"}, "method": {"name": "r²SCAN on a slab", "program": "our DFT code", "known_error": "In our r²SCAN tests, work functions were 0.2 eV too low on average and up to 0.7 (37 faces of 16 crystals), and five elements' mean surface energies within 21% of measurement; compounds' are untested."}, "notes": ["The surface stress is rough: in our test on one face of a metal, it went from 0.8 to 1.9 N/m with the mesh and the thickness.", "The slab is bare and stoichiometric. A learned potential (PET-OMat) chose its cut and starting positions, from which r²SCAN relaxed it. A reconstruction may have been missed, and no other thickness was tried.", "The values leave out spin–orbit coupling.", "The remaining notes are on the crystal's structure and ground state.", "Ho is calculated as trivalent, with its 4f electrons held in the core, so their moment and levels are left out. Its PAW file is pslibrary's, regenerated with an added f projector that was set by agreement with VASP.", "The ground state's values with spin–orbit coupling are our DFT code's without it, plus the changes that VASP finds in r²SCAN, since our DFT code can't add it with our PAW files that hold 4f electrons in the core."], "caution": "The crystal's structure or ground state is in some doubt; see the notes after the results.", "values": {"surface_energy_J_per_m2": 1.9, "work_function_eV": 4.39, "tensile_surface_stress_averaged_over_directions_N_per_m": 0.1, "outer_atoms_move_out_from_slab_middle_A": {"Ir": -0.28}}, "structure": {"cell": {"a": 4.053, "c": 9.884}, "sites": [["Ho", "2a", 0, 0, 0], ["Ir", "4d", 0, 0.5, 0.25], ["Si", "4e", 0, 0, 0.3785]], "relaxed_in": "r²SCAN", "starting_structure": "a calculated one from the Materials Project", "slab": {"atoms": 30, "thickness_A": 15.3, "surface_cell": {"a": 4.05, "b": 8.09, "gamma": 104.5}}}, "ground_state": {"method": "r²SCAN", "program": "our DFT code", "energy_above_hull_meV_per_atom": 0, "magnetic_order_without_4f_moments": "none"}, "notes_on_the_results": {"notes": ["The cut breaks 18.9 Ho–Ir (3.20 Å), 12.6 Ho–Si (3.11 Å), 6.3 Ir–Ir (2.87 Å), 6.3 Ir–Si (2.39 Å) and 3.1 Si–Si (2.40 Å) bonds per nm², for the two new faces together.", "The remaining notes are on the crystal's structure and ground state.", "Learned potentials relaxed some other structures of this formula and put them higher, and DFT didn't calculate them, so one may still be lower."]}, "run_times": {"this_property": ["The learned potential PET-OMat, first guess at the structure, which DFT may not use (5 atoms): 8 s on 4 vCPUs (Intel Xeon).", "The learned potential PET-OMat, screening and relaxations of candidate slabs, 3 runs (at most 112 atoms): from 37 s (1 face) to 2.0 min (13 faces) on 16 vCPUs (AMD EPYC), summing to 3.4 min.", "Our DFT code, r²SCAN relaxation in a fixed cell, 5 runs (cell with vacuum): from 16 s (15 atoms, 81 k-points, 5 steps) to 69 s (40 atoms, 36 k-points, 6 steps) on 16 vCPUs (AMD EPYC), summing to 3.3 min.", "Our DFT code, r²SCAN single point, 4 runs: from 13 s (5 atoms, 14×14×14 k-mesh) to 59 s (5 atoms, 2,548 k-points) on 4 vCPUs (AMD EPYC), summing to 2.7 min.", "Our DFT code, r²SCAN single point, 6 runs: from 23 s (10 atoms, 1,372 k-points) to 75 s (30 atoms, 98 k-points, cell with vacuum) on 16 vCPUs (AMD EPYC), summing to 4.5 min.", "Together these used 3.2 vCPU-hours.", "These runs were for 5 cuts of its faces together."]}}